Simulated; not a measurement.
{"formula": "TaS2", "space_group": "R-3m", "property": "Bader charges", "method": {"name": "r²SCAN+rVV10, with Bader's analysis of the density", "program": "our DFT code", "known_error": "In our tests on over 100 crystals, our DFT code's and VASP's mean charges of an element differed by 0.01 e in the median, and by about 0.3 e at most, in perchlorates, where our DFT code's match a calculation with all the electrons."}, "notes": ["A Bader charge is not an oxidation state: in a salt it's usually smaller, and in an alloy it also counts how the atoms share the space.", "Our own script averages the atoms' charges, and gives any maximum of the density on a bond between two like atoms of a non-metal or metalloid to those atoms.", "Electrons between the atoms, as in an electride, count as an atom's unless the density has a maximum there.", "The values leave out spin–orbit coupling."], "values": {"mean_charges_e": {"Ta": 1.97, "S": -0.98}, "mean_basin_volumes_Å3": {"Ta": 12.1, "S": 23.8}}, "structure": {"cell": {"a": 3.364, "c": 18.243}, "sites": [["Ta", "3a", 0, 0, 0], ["S", "6c", 0, 0, 0.25]], "relaxed_in": "r²SCAN+rVV10", "starting_structure": "a calculated one from the Materials Project"}, "ground_state": {"method": "r²SCAN+rVV10", "program": "our DFT code", "energy_above_hull_meV_per_atom": 28, "magnetic_order": "none"}, "notes_on_the_results": {"notes": ["The remaining notes are on the crystal's structure and ground state.", "The crystal lies 28 meV per atom above another structure of this formula, a measured one (COD 9007815) in space group P6_3/mmc."]}, "run_times": {"this_property": ["Our DFT code, r²SCAN+rVV10 single point with Bader charges (3 atoms, 4,000 k-points): 21 s on 4 vCPUs (Intel Xeon)."]}}